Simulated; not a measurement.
{"formula": "Sr2MgAg4Ge3", "space_group": "P-4m2", "property": "optical response and colour of a metal", "method": {"name": "r²SCAN", "program": "dft", "known_error": "In our tests on 21 metals, its reflectance near 633 nm missed the measured one by 4 percentage points in the median, but by 19 to 28 in copper, TiN and AuAl₂, and in an earlier test by 38 in VN."}, "notes": ["The spectrum is that of independent particles, without local fields or spin–orbit coupling. The free electrons' damping isn't calculated, but taken as 0.1 eV. The transitions between bands are smeared by 0.1 eV, and their lifetimes, which would smooth peaks and dips, are left out.", "A reflectance is a flat surface's at normal incidence, and the colour is that of its mirror reflection in daylight. They and ε are means over polarisations. The film is free-standing and has that mean ε, and the sunlight is AM1.5G. The sphere is far smaller than the wavelength, and a value for a range is a mean over photon energy. The dip is the lowest clear local minimum from 390 to 750 nm, and its place is only rough.", "r²SCAN puts the filled d bands of Ag too high, so any transitions from them begin too low, in a true metal by some tenths of an eV.", "The lowest plasmon is taken as the first energy at which ε₁ rises through zero with an ε₂ under 2, or under 5 if that zero is sharp. The strongest peak of energy loss can lie far higher. Over 8 eV ε₁ often grazes zero, so the plasmon can be many eV wide, and another zero could have counted. Its energy hasn't been tested against measurement."], "values": {"unscreened_plasma_energy_of_free_electrons_eV": 4.36, "least_unscreened_plasma_energy_over_polarisations_eV": 3.96, "polarisation_of_plasmon_and_onset": "across c", "lowest_plasmon_eV": 12.31, "interband_onset_eV": null, "reflectance_percent": {"450 nm": 40, "550 nm": 54, "633 nm": 59, "650 nm": 60}, "permittivity_at_633_nm": {"ε1": -6.4, "ε2": 12}, "dip_in_reflectance": {"wavelength_nm": 410, "reflectance_percent": 39}, "interband_ε2": {"0.5 eV": 75, "0.75 eV": 38, "1 eV": 23, "1.25 eV": 19, "1.5 eV": 15, "2 eV": 11, "3 eV": 8.4, "5 eV": 5.2}, "plasmonic_quality_−ε1/ε2_at_633_nm": 0.56, "colour_CIELAB": {"L*": 78, "a*": 0, "b*": 14, "C*": 14}, "sunlight_absorbed_by_an_opaque_piece_percent": 40, "daylight_through_a_10_nm_film_percent": 41, "width_of_hyperbolic_range_eV": 0.0, "absorption_of_a_small_sphere_in_water_um2_per_um3": {"400 to 700 nm": 26, "700 to 1350 nm": 6.9}, "mean_interband_ε2_from_800_to_2500_nm": 30}, "structure": {"cell": {"a": 4.441, "c": 11.217}, "sites": [["Sr", "2g", 0, 0.5, 0.2632], ["Mg", "1a", 0, 0, 0], ["Ag", "1c", 0.5, 0.5, 0.5], ["Ag", "1d", 0, 0, 0.5], ["Ag", "2g", 0, 0.5, 0.8619], ["Ge", "1b", 0.5, 0.5, 0], ["Ge", "2g", 0, 0.5, 0.6325]], "relaxed_in": "r²SCAN", "starting_structure": "a calculated one from the Alexandria database"}, "ground_state": {"method": "r²SCAN", "program": "dft", "energy_above_hull_meV_per_atom": 104, "magnetic_order": "none"}, "notes_on_the_results": {"notes": ["The free electrons' plasma energy is 4.36 eV (4.6 across c and 4.0 along c). The plasmon is given for light polarised across c, where the crystal conducts best. That polarisation's ε₁ first rises through zero at 2.91 eV, but with an ε₂ of 8.8 that is too damped to count as a plasmon. The lowest zero that is sharp, or has little loss, is the plasmon at 12.31 eV.", "For light polarised across c, the ε₂ of the transitions between bands is already over 1 at 0.3 eV, the lowest energy that is looked at, so no onset is given. A clear window, in which it stays under 1 just above the plasmon, is looked for only where the plasmon lies under 5 eV.", "At 633 nm, by axis, ε is −3.0 + 12i across c and −13 + 10i along c. Depending on the polarisation, it reflects 51% across c and 74% along c, a contrast of 23 points.", "The absorption of a small sphere of it in water has no strong, clear peak between 0.5 and 5 eV, but rises to 84 μm² per μm³ by 5 eV. The sphere's plasmon needs ε₁ near −3.5 and a small ε₂.", "From 2.92 eV to 3.36 eV, ε₁ is negative for one polarisation and positive for another. But to count as hyperbolic it has to be larger in size than ε₂ in both, and no such range is 0.05 eV wide. Within that stretch it comes nearest at 3.21 eV, where ε is 0.53 + 9.9i across c and −0.43 + 8.2i along c."]}, "run_times": {"this_property": ["r²SCAN single point with independent-particle optics (10 atoms, 256 k-points, 128-point k-mesh for the optics, 150 bands, k·p interpolation between the k-points): 2.9 min on 4 vCPUs (Intel Xeon)."]}}